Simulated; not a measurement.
{"formula": "Ca2Pt3Al4Ge", "space_group": "P-4m2", "property": "optical response and colour of a metal", "method": {"name": "r²SCAN", "program": "dft", "known_error": "In our tests on 21 metals, its reflectance near 633 nm missed the measured one by 4 percentage points in the median, but by 19 to 28 in copper, TiN and AuAl₂, and in an earlier test by 38 in VN."}, "notes": ["The spectrum is that of independent particles, without local fields or spin–orbit coupling. The free electrons' damping isn't calculated, but taken as 0.1 eV. The transitions between bands are smeared by 0.1 eV, and their lifetimes, which would smooth peaks and dips, are left out.", "A reflectance is a flat surface's at normal incidence, and the colour is that of its mirror reflection in daylight. They and ε are means over polarisations. The film is free-standing and has that mean ε, and the sunlight is AM1.5G. The sphere is far smaller than the wavelength, and a value for a range is a mean over photon energy. The dip is the lowest clear local minimum from 390 to 750 nm, and its place is only rough.", "The lowest plasmon is taken as the first energy at which ε₁ rises through zero with an ε₂ under 2, or under 5 if that zero is sharp. The strongest peak of energy loss can lie far higher. Over 8 eV ε₁ often grazes zero, so the plasmon can be many eV wide, and another zero could have counted. Its energy hasn't been tested against measurement."], "structure": {"cell": {"a": 4.235, "c": 10.55}, "sites": [["Ca", "2g", 0, 0.5, 0.2483], ["Pt", "1a", 0, 0, 0], ["Pt", "2g", 0, 0.5, 0.6294], ["Al", "1c", 0.5, 0.5, 0.5], ["Al", "1d", 0, 0, 0.5], ["Al", "2g", 0, 0.5, 0.8637], ["Ge", "1b", 0.5, 0.5, 0]], "relaxed_in": "r²SCAN", "starting_structure": "a calculated one from the Alexandria database"}, "values": {"unscreened_plasma_energy_of_free_electrons_eV": 5.18, "least_unscreened_plasma_energy_over_polarisations_eV": 3.02, "polarisation_of_plasmon_and_onset": "across c", "lowest_plasmon_eV": 14.45, "interband_onset_eV": null, "reflectance_percent": {"450 nm": 60, "550 nm": 71, "633 nm": 67, "650 nm": 66}, "permittivity_at_633_nm": {"ε1": -11, "ε2": 21}, "dip_in_reflectance": {"wavelength_nm": 720, "reflectance_percent": 63}, "interband_ε2": {"0.5 eV": 79, "0.75 eV": 44, "1 eV": 33, "1.25 eV": 28, "1.5 eV": 20, "2 eV": 20, "3 eV": 6.0, "5 eV": 6.4}, "plasmonic_quality_−ε1/ε2_at_633_nm": 0.52, "colour_CIELAB": {"L*": 87, "a*": -5, "b*": 8, "C*": 9}, "sunlight_absorbed_by_an_opaque_piece_percent": 31, "daylight_through_a_10_nm_film_percent": 25, "width_of_hyperbolic_range_eV": 0.0, "absorption_of_a_small_sphere_in_water_um2_per_um3": {"400 to 700 nm": 24, "700 to 1350 nm": 4.6}, "mean_interband_ε2_from_800_to_2500_nm": 37}, "ground_state": {"method": "r²SCAN", "program": "dft", "energy_above_hull_meV_per_atom": 89, "magnetic_order": "none"}, "notes_on_the_results": {"notes": ["The free electrons' plasma energy is 5.18 eV (6.0 across c and 3.0 along c). The plasmon is given for light polarised across c, where the crystal conducts best. With the transitions between bands, the lowest plasmon lies at 14.45 eV, where that polarisation's ε₁ rises through zero and ε₂, with the free electrons' part, is 0.91.", "Up to 8 eV, the mean ε₂ of the transitions between bands has a local peak of 8.2 at 3.8 eV. For light polarised across c, the ε₂ of the transitions between bands is already over 1 at 0.3 eV, the lowest energy that is looked at, so no onset is given. A clear window, in which it stays under 1 just above the plasmon, is looked for only where the plasmon lies under 5 eV.", "At 633 nm, by axis, ε is −15 + 19i across c and −4.2 + 25i along c. Depending on the polarisation, it reflects 71% across c and 61% along c, a contrast of 10 points.", "Between 0.5 and 5 eV, a small sphere of it in water absorbs with its most prominent peak at 3.12 eV, where its cross-section for each volume is 59 μm² per μm³ and ε is −3.0 + 5.4i for the polarisation that absorbs most. By 5 eV that cross-section has risen further, to 75. The sphere's plasmon needs ε₁ near −3.5 and a small ε₂.", "From 3.34 eV to 3.90 eV, ε₁ is negative for one polarisation and positive for another, and that is the widest of several such stretches. But to count as hyperbolic it has to be larger in size than ε₂ in both, and no such range is 0.05 eV wide. Within that stretch it comes nearest at 3.60 eV, where ε is −1.5 + 7.3i across c and 2.1 + 7.7i along c."]}, "run_times": {"this_property": ["r²SCAN single point with independent-particle optics (10 atoms, 300 k-points, 75-point k-mesh for the optics, 135 bands, k·p interpolation between the k-points): 94 s on 4 vCPUs (AMD EPYC)."]}}